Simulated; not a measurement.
{"formula": "La2Ni3ZnGe4", "space_group": "P-4m2", "property": "plasma frequency and Fermi velocity", "method": {"name": "r²SCAN", "program": "The DFT code and BoltzTraP2 26.3.1", "known_error": "In our tests on 28 metals, its plasma frequencies missed the measured ones by 13% in the median and were mostly too high, most of all in the magnets Fe and FeSn, at 1.7 and 2.6 times the measured."}, "notes": ["BoltzTraP2 interpolated the bands from 300 irreducible k-points. The sums over the Fermi surface are at 300 K, without spin–orbit coupling. The plasma frequency is Drude's, unscreened. All electrons are taken to have one mean free path λ, which isn't calculated. Correlations that make electrons heavier are left out."], "structure": {"cell": {"a": 4.207, "c": 9.923}, "sites": [["La", "2g", 0, 0.5, 0.2547], ["Ni", "1a", 0, 0, 0], ["Ni", "2g", 0, 0.5, 0.6175], ["Zn", "1b", 0.5, 0.5, 0], ["Ge", "1c", 0.5, 0.5, 0.5], ["Ge", "1d", 0, 0, 0.5], ["Ge", "2g", 0, 0.5, 0.8615]], "relaxed_in": "r²SCAN", "starting_structure": "a calculated one from the Alexandria database"}, "values": {"plasma_frequency_eV": 4.41, "rms_fermi_velocity_1e5_m_per_s": 5.47, "resistivity_times_mean_free_path_1e-16_ohm_m2": 14.4, "lowest_plasma_frequency_eV": 3.07, "highest_plasma_frequency_eV": 4.95, "resistivity_times_mean_free_path_along_best_axis_1e-16_ohm_m2": 11.4, "resistivity_times_mean_free_path_along_worst_axis_1e-16_ohm_m2": 29.5}, "ground_state": {"method": "r²SCAN", "program": "dft", "energy_above_hull_meV_per_atom": 7, "magnetic_order": "none"}, "notes_on_the_results": {"notes": ["The plasma frequency is 4.95 eV in the ab plane and 3.07 along c, with a root mean square of 4.41. On their own k-mesh, these sums have 0.44 states per eV and atom at the Fermi level.", "The resistivity times λ is 11.4 × 10⁻¹⁶ Ω m² in the ab plane and 29.5 along c, with a harmonic mean of 14.4."]}, "run_times": {"this_property": ["r²SCAN single point with band energies (10 atoms, 256 k-points, bands at 56 k-points): 26 s on 4 vCPUs (AMD EPYC).", "r²SCAN single point with band energies, 4 runs (10 atoms, 256 k-points): from 15 s (bands at 126 k-points) to 29 s (bands at 320 k-points) on 16 vCPUs (AMD EPYC), summing to 88 s.", "BoltzTraP2, band interpolation and Boltzmann transport, 3 runs (10 atoms, 5 bands): from 4 s (56 irreducible k-points) to 5 s (300 irreducible k-points) on 4 vCPUs (AMD EPYC), summing to 13 s.", "Together these used 26 vCPU-minutes."]}}